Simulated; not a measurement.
{"formula": "ThRhSi3", "space_group": "I4mm", "property": "surface energy and work function", "of": {"face": "(1 0 1)", "terminations": ["half a plane of Th, with Si at 0.92 Å beneath it as cut", "half a plane of Th, with Si at 1.03 Å beneath it as cut"]}, "method": {"name": "r²SCAN on a slab", "program": "dft", "known_error": "In our r²SCAN tests, work functions were 0.2 eV too low on average and up to 0.7 (37 faces of 16 crystals), and five elements' mean surface energies within 21% of measurement; compounds' are untested."}, "notes": ["The surface stress is rough: in our test on one face of a metal, it went from 0.8 to 1.9 N/m with the mesh and the thickness.", "The cut leaves half of one plane on each side, and a face that ends in a whole plane can have very different values.", "The cut breaks 26.7 Th–Si (3.12 to 3.33 Å), 11.1 Th–Rh (3.32 to 3.37 Å), 4.4 Rh–Si (2.37 Å) and 4.4 Si–Si (2.56 Å) bonds per nm², for the two new faces together.", "The slab's two sides differ, so its energy and stress are their means, and any pair of numbers is in the order of the terminations.", "The slab is bare and stoichiometric. A learned potential (PET-OMat) chose its cut and starting positions, from which r²SCAN relaxed it, with its middle held. A reconstruction may have been missed, and no other thickness was tried.", "The values leave out spin–orbit coupling."], "values": {"mean_surface_energy_J_per_m2": 1.58, "work_function_eV": [3.2, 3.18], "mean_tensile_surface_stress_averaged_over_directions_N_per_m": 1.4, "outer_atoms_move_out_from_slab_middle_A": [{"Th": -0.37}, {"Th": -0.44}]}, "structure": {"cell": {"a": 4.262, "c": 9.665}, "sites": [["Th", "2a", 0, 0, 0], ["Rh", "2a", 0, 0, 0.3439], ["Si", "2a", 0, 0, 0.5894], ["Si", "4b", 0, 0.5, 0.2357]], "relaxed_in": "r²SCAN", "starting_structure": "a calculated one from the Materials Project", "slab": {"atoms": 40, "thickness_A": 15.6, "surface_cell": {"a": 4.26, "b": 10.56, "gamma": 90.0}}}, "ground_state": {"method": "r²SCAN", "program": "dft", "energy_above_hull_meV_per_atom": 0, "magnetic_order": "none"}, "notes_on_the_results": {"notes": ["Another cut of this face gives 1.6 J/m², as the mean of its two sides."]}, "run_times": {"this_property": ["The learned potential PET-OMat, first guess at the structure, which DFT may not use (5 atoms): 6 s on 4 vCPUs (Intel Xeon).", "The learned potential PET-OMat, screening and relaxations of candidate slabs, 3 runs (at most 112 atoms): from 39 s (1 face) to 2.9 min (12 faces) on 16 vCPUs (AMD EPYC), summing to 4.5 min.", "r²SCAN relaxation in a fixed cell, 4 runs (cell with vacuum): from 18 s (15 atoms, 81 k-points, 5 steps) to 81 s (40 atoms, 36 k-points, 7 steps) on 16 vCPUs (AMD EPYC), summing to 3.0 min.", "r²SCAN single point, 5 runs: from 23 s (5 atoms, 2,418 k-points) to 77 s (40 atoms, 78 k-points, cell with vacuum) on 16 vCPUs (AMD EPYC), summing to 3.7 min.", "r²SCAN single point, 3 runs: from 45 s (15 atoms, 169 k-points, cell with vacuum) to 64 s (5 atoms, 2,873 k-points) on 4 vCPUs (AMD EPYC), summing to 2.8 min.", "Together these used 3.2 vCPU-hours.", "These runs were for 4 cuts of its faces together."]}}